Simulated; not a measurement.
{"formula": "C5H6O4Zn", "space_group": "P2/c", "property": "orbital make-up of the electronic states", "method": {"name": "r²SCAN+rVV10, with Löwdin's projections of the states", "program": "our DFT code", "known_error": "In our tests on 61 crystals, our DFT code and VASP agreed within 0.05 eV on a centre and 1 point on a share nine times in ten, but another choice of orbitals often changes a share by 10 to 60% of itself, and typically moves a centre by 0.1 eV, or by 0.3 for an early metal's d and 0.7 for a metal's p."}, "notes": ["Our DFT code projects the states on free atoms' orbitals, made orthogonal by Löwdin's method, and our own script averages over energy, so counts and shares are approximate.", "A shell's centre is the mean energy of the middle 80% of its filled states, over all its element's atoms, and its marks are the means around their 10% and 90% points. Its count includes its share of the bonds, so a formally empty shell has one too.", "What a shell has below the lowest energy that is counted, as in the 2s bands of N, O and F, is left out, so its count can be short.", "In our tests against measurement (in arXiv:1505.05245 and arXiv:2007.11150), r²SCAN put the d states of Zn and Cd 1.6 to 3.2 eV too high.", "Energies are from the valence-band top, and states are counted down to −12 eV, or −17 for Zn 3d. A shell may have gaps between its marks, so its centre is a mean and needn't be a level. Weight in a distant band can pull a mark far out, and the centre too.", "The shares of the highest filled and the lowest empty state are means over any states that are degenerate with them. Those within 0.3 eV can differ, since a flatter band nearby can outweigh that state.", "The rest of the states lies in shells that aren't named, such as most elements' outer s, or in no orbital, as between the atoms. Most metals' empty p shells aren't projected on, so their neighbours' counts and shares take in part of that weight.", "The remaining notes are on the crystal's structure and ground state.", "The gap in r²SCAN+rVV10 is typically 20 to 30% too narrow, by our tests."], "caution": "The crystal's structure or ground state is in some doubt; see the notes after the results.", "structure": {"cell": {"a": 13.613, "b": 4.729, "c": 9.09, "beta": 89.23}, "sites": [["Zn", "4g", 0.2471, 0.0186, 0.5032], ["H", "4g", 0.03, 0.2404, 0.4075], ["H", "4g", 0.0413, 0.2873, 0.6759], ["H", "4g", 0.1136, 0.2521, 0.2622], ["H", "4g", 0.3769, 0.4472, 0.6037], ["H", "4g", 0.4568, 0.1593, 0.5931], ["H", "4g", 0.4637, 0.3818, 0.3308], ["C", "2e", 0, 0.573, 0.25], ["C", "2f", 0.5, 0.5192, 0.25], ["C", "4g", 0.0703, 0.388, 0.3361], ["C", "4g", 0.1419, 0.4549, 0.9301], ["C", "4g", 0.3534, 0.1411, 0.7675], ["C", "4g", 0.4226, 0.3079, 0.6706], ["O", "4g", 0.1302, 0.1915, 0.9476], ["O", "4g", 0.2126, 0.4175, 0.4903], ["O", "4g", 0.2832, -0.0034, 0.2108], ["O", "4g", 0.3646, 0.1396, 0.9053]], "relaxed_in": "r²SCAN+rVV10", "starting_structure": "a measured one from the Crystallography Open Database"}, "values": {"filled_shells": {"Zn 3d": {"electrons_per_atom": 9.9, "centre_eV": -3.83, "lower_mark_eV": -5.5, "upper_mark_eV": -2.2}, "H 1s": {"electrons_per_atom": 0.7, "centre_eV": -3.95, "lower_mark_eV": -8.5, "upper_mark_eV": -1.6}, "C 2p": {"electrons_per_atom": 2.5, "centre_eV": -4.22, "lower_mark_eV": -7.6, "upper_mark_eV": -1.5}, "O 2p": {"electrons_per_atom": 4.8, "centre_eV": -3.03, "lower_mark_eV": -7.2, "upper_mark_eV": -0.3}}, "shares_within_0.3_eV_of_the_valence_band_top_percent": {"O 2p": 76, "Zn 3d": 11, "C 2p": 9, "H 1s": 1, "the rest": 2}, "shares_within_0.3_eV_of_the_conduction_band_bottom_percent": {"C 2p": 48, "O 2p": 29, "H 1s": 13, "the rest": 10}, "shares_of_the_highest_filled_state_percent": {"O 2p": 80, "Zn 3d": 13, "C 2p": 5, "H 1s": 1, "the rest": 2}, "shares_of_the_lowest_empty_state_percent": {"C 2p": 44, "O 2p": 26, "H 1s": 19, "the rest": 11}}, "ground_state": {"method": "r²SCAN+rVV10", "program": "our DFT code", "energy_above_hull_meV_per_atom": 105, "magnetic_order": "none"}, "notes_on_the_results": {"notes": ["The remaining notes are on the crystal's structure and ground state.", "Its volume ends 5% smaller than in the measured structure from which it began."]}, "run_times": {"this_property": ["Our DFT code, r²SCAN+rVV10 single point with density of states (64 atoms, 54 k-points, 288-point k-mesh for the density of states): 1.7 min on 16 vCPUs (AMD EPYC)."]}}